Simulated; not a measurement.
{"formula": "Co4PdPt3", "space_group": "C2/m", "property": "relaxed structure and formation energy", "method": {"name": "r²SCAN", "program": "dft", "known_error": "On magnetic metals in our tests, it missed measured formation enthalpies by 0.08 eV per atom and volumes by 2% on average. Its competing phases and elements may have used any of our builds. Put on one zero, their energies agreed within 0.13 meV per atom in nine of ten, but about one magnetic run in fifty ended in another state."}, "notes": ["A learned potential took the relaxation's first steps, and DFT finished it. No distortion of lower symmetry was looked for, except any that an order of spins or orbitals brings, so the crystal may be unstable against one.", "The values with spin–orbit coupling rest on a further run, with no atom moved and the spins started along c. All the others leave it out.", "The hull is built from a list of measured and predicted phases of these elements, in the same method. Most of those were relaxed by a learned potential and then loosely by DFT, which in a few left the potential's cell as it was.", "In our tests the cohesive energies of 22 transition metals missed by 0.4 eV per atom on average, and a compound carries its elements' errors in proportion.", "The states at the Fermi level are averaged over about 0.1 eV.", "A label such as Co1 counts that element's sites, in the structure's order.", "The formation energy is relative to ferromagnetic fcc Co (lower in r²SCAN than its usual form), fcc Pd (ferromagnetic in r²SCAN, unlike the real metal; the moments lower that metal by about 10 meV per Pd atom) and fcc Pt.", "Our list of phases has no other structure of this formula, so none was compared.", "r²SCAN puts the magnetic metals Cr, Fe and Co too low in energy beside many of their compounds, so one that has been made can seem unstable, most of all where that element is among its competing phases. In our tests, the formation energies of CoSb, Co₂P, Zr₂Co, HfCo₂, FeGe, FeSi and Cr₃Si lay about 0.1 to 0.2 eV per atom above measured ones, but those of Pt's alloys with Cr or Fe (CrPt₃, FePt, FePt₃ and Fe₃Pt) lay about as far below.", "r²SCAN can give a metal moments that are too large, or that the real one lacks, and can choose the wrong order."], "structure": {"cell": {"a": 17.676, "b": 2.694, "c": 4.624, "beta": 104.66}, "sites": [["Co", "4i", 0.2474, 0, 0.2819], ["Co", "4i", 0.3673, 0, 0.7047], ["Pd", "2a", 0, 0, 0], ["Pt", "2d", 0, 0.5, 0.5], ["Pt", "4i", 0.1345, 0, 0.7988]], "relaxed_in": "r²SCAN", "before_relaxation": {"source": "a calculated one from the Alexandria database", "space_group": "C2/m", "cell": {"a": 17.806, "b": 2.7, "c": 4.662, "beta": 104.68}, "sites": [["Co", "4i", 0.2473, 0, 0.2819], ["Co", "4i", 0.3672, 0, 0.7014], ["Pd", "2a", 0, 0, 0], ["Pt", "2d", 0, 0.5, 0.5], ["Pt", "4i", 0.1349, 0, 0.8014]]}}, "values": {"formation_energy_eV_per_atom": -0.056, "energy_above_hull_meV_per_atom": 69, "cohesive_energy_eV_per_atom": 5.06, "band_gap_eV": 0.0, "states_at_fermi_level_per_eV_per_atom": 0.72, "unenhanced_sommerfeld_coefficient_mJ_per_K2_per_mol_of_atoms": 1.7, "density_g_per_cm3": 14.46, "volume_Å3_per_atom": 13.31, "magnetic_order": "ferromagnetic", "kind_of_order_is_decided_in_this_method": true, "net_moment_μB_per_formula_unit": 9.41, "formation_energy_with_spin_orbit_eV_per_atom": -0.049, "band_gap_with_spin_orbit_eV": 0.0, "states_at_fermi_level_with_spin_orbit_per_eV_per_atom": 0.74, "dimensions_of_bonding": 3, "is_polar": false, "nearest_neighbours_Å": {"Co–Co": 2.41, "Co–Pt": 2.59, "Pd–Pt": 2.68}, "neighbours": {"Co1": "9 Co at 2.41 to 2.96 Å and 3 Pt at 2.59 Å [cuboctahedron]", "Co2": "5 Co (2 at 2.45, 1 at 2.49 and 2 at 2.69 Å), 5 Pt (2 at 2.67, 2 at 2.68 and 1 at 2.74 Å) and 2 Pd at 2.75 Å [anticuboctahedron]", "Pd": "6 Pt (4 at 2.68 and 2 at 2.76 Å), 2 Pd at 2.69 Å and 4 Co at 2.75 Å [cuboctahedron]", "Pt1": "4 Pd at 2.68 Å, 6 Pt (2 at 2.69 and 4 at 2.78 Å) and 2 Co at 2.74 Å [cuboctahedron]", "Pt2": "7 Co (3 at 2.59, 2 at 2.67 and 2 at 2.68 Å), 4 Pt (2 at 2.69 and 2 at 2.78 Å) and 1 Pd at 2.76 Å [anticuboctahedron]"}, "lowest_mixture_of_other_formulas": [{"formula": "Co3Pt", "space_group": "P6_3/mmc", "share_of_atoms": 0.5, "formation_energy_eV_per_atom": -0.117, "structure_is_from": "the Materials Project"}, {"formula": "CoPdPt2", "space_group": "P4/mmm", "share_of_atoms": 0.5, "formation_energy_eV_per_atom": -0.133, "structure_is_by_analogy": true}], "energy_above_that_mixture_meV_per_atom": 69}, "run_times": {"relaxation_and_ground_state": ["The learned potential PET-OMat, first guess at the structure, which DFT may not use (8 atoms): 9 s on 4 vCPUs (AMD EPYC).", "r²SCAN single point, 2 runs (8 atoms): 14 s (80 k-points, spin-polarised) and 16 s (405 k-points, light settings) on 4 vCPUs (AMD EPYC).", "r²SCAN single point, 27 runs (spin-polarised): from 9 s (8 atoms, 405 k-points, light settings) to 2.0 min (16 atoms, 486 k-points) on 16 vCPUs, summing to 16 min.", "r²SCAN relaxation, 5 runs (spin-polarised): from 16 s (8 atoms, 405 k-points, 5 steps) to 2.8 min (16 atoms, 486 k-points, 4 steps) on 16 vCPUs, summing to 5.7 min.", "r²SCAN single point (16 atoms, 240 k-points, spin-polarised, light settings): 56 s on 16 vCPUs (AMD EPYC).", "r²SCAN single point with band energies, 2 runs (8 atoms, 972 k-points, bands at 264 k-points, spin-polarised): 26 to 39 s each on 16 vCPUs (AMD EPYC).", "r²SCAN single point with density of states (8 atoms, 225 k-points, 1,800-point k-mesh for the density of states, spin-polarised): 16 s on 16 vCPUs (AMD EPYC).", "r²SCAN+SOC single point with density of states (8 atoms, 225 k-points, 1,800-point k-mesh for the density of states): 68 s on 16 vCPUs (AMD EPYC).", "Together these used 6.8 vCPU-hours."]}}